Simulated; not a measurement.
{"formula": "HgTe", "space_group": "F-43m", "property": "the elastic constants, and the bulk, shear and Young's moduli", "method": {"name": "small strains, starting from the crystal as relaxed in optB86b-vdW", "program": "VASP 6.6.1", "run_in": "optB86b-vdW", "as_run": ["VASP strained the relaxed crystal, in optB86b-vdW."], "in_general": "The cell is strained slightly along each independent direction, its atoms are relaxed, and the elastic constants are read from the stresses, in the ground state's own method and magnetic order. The moduli are Hill's means for a dense polycrystal at 0 K. They say how a perfect crystal gives at first, and nothing of when it yields or breaks. Our DFT code, VASP or ABINIT gives the forces and stresses, and our own scripts fit the constants to them. Outside our DFT code they also relax the atoms, and they correct VASP's stress for its cutoff."}, "notes": ["VASP strained the relaxed crystal, in optB86b-vdW."], "values": {"bulk_modulus_in_GPa": 38, "shear_modulus_in_GPa": 12, "Young's_modulus_in_GPa": 32}, "structure": {"cell": {"a": 6.579}, "sites": [["Hg", "4a", 0, 0, 0], ["Te", "4c", 0.25, 0.25, 0.25]], "relaxed_in": "optB86b-vdW", "starting_structure": "a measured one from the Crystallography Open Database"}, "notes_on_the_results": {"notes": ["Elastic constants in GPa (atoms relaxed under strains of about 2%): C₁₁ = 47.0, C₁₂ = 34.2, C₄₄ = 17.9.", "A polycrystal, by Hill's mean: bulk modulus 38.5 GPa, shear modulus 11.9 GPa, Young's modulus 32.3 GPa, Poisson's ratio 0.36."]}, "run_times": {"this_calculation": ["The learned potential PET-OMat, finite-difference Hessian to precondition DFT's relaxation, 2 runs (2 atoms): 10 s each on 4 vCPUs (AMD EPYC).", "VASP, optB86b-vdW relaxation in a fixed cell for the elastic constants, 2 runs (2 atoms, 18×18×18 k-mesh, 3 steps): 4.7 to 5.8 min each on 16 vCPUs (Intel Xeon).", "Together these used 2.8 vCPU-hours."]}}